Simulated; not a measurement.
{"material": "Li", "space_group": "Fm-3m (225)", "method": "Plane-wave PAW DFT in our DFT code, on a perfect, fully ordered crystal, which may really be disordered, or stable only at another pressure or temperature. The main method, r²SCAN, relaxed it at 0 K within its space group, and searched its primitive cell for a lower electronic or magnetic state. Its Fermi surface is in r²SCAN, PBEsol, LAK (the meta-GGA of Lebeda, Aschebrock and Kümmel) and HSE06, all from that structure and any moments, with no further search. Spin–orbit coupling is left out unless it's named. The interpolated bands were cut into sheets at a row of energies, for a thermal mean at 295 K, and Chambers's formula was summed over the electrons' semiclassical orbits on them, without magnetic breakdown. Except in any section on phonons, the scattering isn't calculated. Every state is assumed to have either the same mean free path λ or the same relaxation time, whose size then cancels from the weak-field Hall coefficient.", "definitions": "The Hall tensor R is that of E = (R B) × J, and is negative for electrons. Its mean is a third of its trace. The Hall density is 1/|eR|, from that mean, and counts the carriers only for a single round pocket. ρλ is the resistivity times an equal path, and its mean is that of the mean conductivity. The Hall mobility is the size of the mean R over the mean resistivity, so in an anisotropic metal it mixes directions. It's left out where the anisotropy is extreme, or puts it above the mobility for every choice of axes. The ballistic conductance is per area of the named plane. x lies along a, y in the plane of a and b, and z at right angles to both.", "tests": "Our tests, as shares of a Hall tensor's largest component (or of 0.5e-10 m³/C, if that is more), for assumed scattering: in the main method, finer meshes and sheets moved about 4,000 metals' tensors at 0 K by a median 0.3%, about one in 100 by over 10%, and the worst by 56%. Our own sum over the triangles stands in for the orbits where the usual sheets failed, where ρλ differs over tenfold between directions, or where the tensors at 0 and 295 K lie very far apart. In PBEsol, VASP with BoltzTraP2 repeated 131 cells of up to 8 atoms within a median 2.5% for equal paths and 5% for equal times, though a tenth were over about 20% off, and the worst 73%. The finer settings moved the mean transverse magnetoresistance at 100 T nm by a median 0.3% of itself and up to 20%, where it's over 0.001%. HSE06's k-mesh is twice as coarse as the others', and neither it nor the phonons' meshes were tested.", "lab_check": "Our Hall coefficients missed their lab check, which was fixed beforehand for equal paths. In 16 nonmagnetic elements at room temperature, the main method's differed from the measured ones by a median 59%, and had the wrong sign in 5 of the 14 that aren't near zero. For equal times they differed by 41%, with one of those signs wrong and another value near zero, and with the phonons' own scattering by 24% (in 15), with none wrong. Most of the measurements were taken at second hand, and one doubtful one was left out.", "series": ["Elemental metals: Hall coefficients"], "with_the_phonons'_scattering": {"method": "The linearised Boltzmann equation was solved at 295 K, at each functional's own 0 K lattice and without spin–orbit coupling, with harmonic phonons and their couplings from density-functional perturbation theory. It leaves out thermal expansion, anharmonicity, defects and all other scattering. The mean free path is ρλ over the resistivity, averaged over three axes.", "by_method": {"r²SCAN": {"Hall_coefficient_1e-10_m3_C": -1.26, "resistivity_uohm_cm": 8.76, "mean_free_path_nm": 11.0, "Hall_mobility_cm2_V_s": 14.0, "cell_lengths_A": [4.381, 4.381, 4.381]}, "PBEsol": {"Hall_coefficient_1e-10_m3_C": -1.2, "resistivity_uohm_cm": 9.72, "mean_free_path_nm": 9.69, "Hall_mobility_cm2_V_s": 12.0, "cell_lengths_A": [4.323, 4.323, 4.323]}, "RPBE": {"Hall_coefficient_1e-10_m3_C": -1.26, "resistivity_uohm_cm": 9.09, "mean_free_path_nm": 10.6, "Hall_mobility_cm2_V_s": 14.0, "cell_lengths_A": [4.382, 4.382, 4.382]}}, "the_resistivity's_lab_check": "This method passed its lab check on elemental metals. At room temperature the main method differed from the measured phonon-limited resistivities of 7 nonmagnetic cubic metals by 8% on average (6 too low), and gave no value for one hexagonal one. In the one magnet, whose scattering by spins it leaves out, it was 55% too low. It differed from less certain values for Ru by 13% on average (all too low)."}, "Hall_coefficient_at_295_K_for_assumed_scattering_1e-10_m3_C": {"r²SCAN": {"equal_mean_free_paths": -1.23, "equal_relaxation_times": -1.23}, "PBEsol": {"equal_mean_free_paths": -1.17, "equal_relaxation_times": -1.22}, "LAK": {"equal_mean_free_paths": -1.16, "equal_relaxation_times": -1.22}, "HSE06": {"equal_mean_free_paths": -1.25, "equal_relaxation_times": -1.24}}, "its_mean_for_equal_paths": {"sign": "All 4 methods with a value have it negative, though they share that assumption.", "range_across_methods_1e-10_m3_C": 0.09, "as_percent_of_their_mean_size": 7.5}, "from_that_mean": {"r²SCAN": {"sign": "as of electrons", "Hall_density_1e22_per_cm3": 5.09, "Hall_density_per_atom": 1.07, "Hall_mobility_for_each_nm_of_path_cm2_V_s": 1.27}, "PBEsol": {"sign": "as of electrons", "Hall_density_1e22_per_cm3": 5.32, "Hall_density_per_atom": 1.12, "Hall_mobility_for_each_nm_of_path_cm2_V_s": 1.21}, "LAK": {"sign": "as of electrons", "Hall_density_1e22_per_cm3": 5.4, "Hall_density_per_atom": 1.14, "Hall_mobility_for_each_nm_of_path_cm2_V_s": 1.2}, "HSE06": {"sign": "as of electrons", "Hall_density_1e22_per_cm3": 4.99, "Hall_density_per_atom": 1.05, "Hall_mobility_for_each_nm_of_path_cm2_V_s": 1.3}}, "by_band_in_r²SCAN_for_equal_paths": {"about": "The bands near the Fermi level, upwards in energy, but for those with next to no part. Two that a screw axis sticks together on a face of the zone count as one.", "bands": [{"percent_of_the_conductivity": 100.0, "part_of_the_mean_Hall_coefficient_1e-10_m3_C": -1.23}]}, "magnetoresistance": {"about": "The rise of the resistivity in a field, in % and to no finer than 0.001, for equal paths. It depends only on the field times the path. A mean is over fields and currents along x, y and z. These values have no lab check.", "transverse_mean": {"r²SCAN": {"100 T nm": 0.023, "1000 T nm": 0.72}, "PBEsol": {"100 T nm": 0.031, "1000 T nm": 1.0}, "LAK": {"100 T nm": 0.036, "1000 T nm": 1.1}, "HSE06": {"100 T nm": 0.017, "1000 T nm": 0.56}}, "longitudinal_mean": {"r²SCAN": {"100 T nm": 0.032, "1000 T nm": 0.89}, "PBEsol": {"100 T nm": 0.047, "1000 T nm": 1.4}, "LAK": {"100 T nm": 0.054, "1000 T nm": 1.5}, "HSE06": {"100 T nm": 0.023, "1000 T nm": 0.64}}}, "Fermi_surface": {"r²SCAN": {"rho_lambda_1e-16_ohm_m2": 9.64, "mean_speed_1e5_m_s": 9.33, "ballistic_conductance_1e15_S_m2": {"(001)": 0.751, "(110)": 0.795, "(111)": 0.779}}, "PBEsol": {"rho_lambda_1e-16_ohm_m2": 9.66, "mean_speed_1e5_m_s": 8.48, "ballistic_conductance_1e15_S_m2": {"(001)": 0.747, "(110)": 0.795, "(111)": 0.779}}, "LAK": {"rho_lambda_1e-16_ohm_m2": 9.65, "mean_speed_1e5_m_s": 9.67, "ballistic_conductance_1e15_S_m2": {"(001)": 0.745, "(110)": 0.796, "(111)": 0.781}}, "HSE06": {"rho_lambda_1e-16_ohm_m2": 9.64, "mean_speed_1e5_m_s": 10.1, "ballistic_conductance_1e15_S_m2": {"(001)": 0.752, "(110)": 0.795, "(111)": 0.78}}}, "at_0_K": {"Hall_coefficient_1e-10_m3_C": {"r²SCAN": {"equal_mean_free_paths": -1.31, "equal_relaxation_times": -1.23}}, "largest_change_of_a_component_with_finer_meshes_and_sheets_in_r²SCAN": {"equal_mean_free_paths": {"1e-10_m3_C": 0.0, "percent_of_the_largest_component": 0.0}, "equal_relaxation_times": {"1e-10_m3_C": 0.0, "percent_of_the_largest_component": 0.0}}}, "copper_calculated_likewise": {"Hall_coefficient_at_295_K_1e-10_m3_C": {"with_the_phonons'_scattering": {"r²SCAN": -0.399, "PBEsol": -0.389, "RPBE": -0.477}, "equal_mean_free_paths": {"r²SCAN": -0.357, "PBEsol": -0.358, "LAK": -0.35, "HSE06": -0.375}, "equal_relaxation_times": {"r²SCAN": -0.452, "PBEsol": -0.453, "LAK": -0.444, "HSE06": -0.472}}, "transverse_magnetoresistance_at_100_T_nm_percent": {"r²SCAN": 0.027, "PBEsol": 0.027, "LAK": 0.027, "HSE06": 0.028}}, "structure_in_r²SCAN": {"conventional_cell": {"lengths_A": [4.3806, 4.3806, 4.3806], "angles_deg": [90.0, 90.0, 90.0]}, "primitive_vectors_A": [[0.0, 2.1903, 2.1903], [2.1903, 0.0, 2.1903], [2.1903, 2.1903, 0.0]], "fractional_sites": [["Li", 0.0, 0.0, 0.0]]}, "run_times": ["r²SCAN relaxation of the crystal, with a search for lower electronic states, in our DFT code (1 atoms): 13 s on 32 vCPUs (AMD EPYC 9755).", "r²SCAN Fermi sheets at 295 K, with their orbits in a magnetic field, in our DFT code (1 atoms): 16 s on 16 vCPUs (Intel Xeon).", "r²SCAN Fermi sheets at 0 K, with their orbits in a magnetic field, in our DFT code, 2 runs (1 atoms): 3 to 8 s each on 16 vCPUs (AMD EPYC 9R45, Intel Xeon).", "PBEsol Fermi sheets at 295 K, with their orbits in a magnetic field, in our DFT code (1 atoms): 9 s on 16 vCPUs (AMD EPYC).", "LAK Fermi sheets at 295 K, with their orbits in a magnetic field, in our DFT code (1 atoms): 21 s on 16 vCPUs (AMD EPYC 9755).", "HSE06 Fermi sheets at 295 K, with their orbits in a magnetic field, in our DFT code (1 atoms): 34 s on 16 vCPUs (Intel Xeon).", "r²SCAN phonons and their Hall coefficient, in our DFT code (1 atoms): 51 s on 32 vCPUs (Intel Xeon).", "PBEsol relaxation of the crystal, with a search for lower electronic states, in our DFT code (1 atoms): 10 s on 32 vCPUs (Intel Xeon).", "PBEsol phonons and their Hall coefficient, in our DFT code (1 atoms): 49 s on 32 vCPUs (Intel Xeon).", "RPBE relaxation of the crystal, with a search for lower electronic states, in our DFT code (1 atoms): 8 s on 32 vCPUs (AMD EPYC).", "RPBE phonons and their Hall coefficient, in our DFT code (1 atoms): 56 s on 32 vCPUs (AMD EPYC 9755)."]}